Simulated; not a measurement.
{"subject": "A step of wet etching: the Si–Si bond of Si(SiH₃)(CH₃)(OH)–SiH₃, attacked in water by OH⁻, with 3 further water molecules", "context": "The cluster is a free molecule that stands for one site of silicon with carbon, with no lattice to hold it. The etchant is met in TMAH, KOH and ammonia baths. Clusters and etchants are crossed systematically, so this needn't be a workable etch, and one step's rate isn't a film's etch rate.", "cluster_smiles": "C[Si:1](O)([SiH3])[SiH3:2]", "etchant_smiles": "[OH-:3]", "numbered_atoms": "1 is the centre, 2 leaves it, and 3 or an atom like it attacks. Protons on N, O, S and halogens are free to move, so the names are of the starting forms.", "total_charge": -1, "method": {"search": "A learned potential (OrbMol-v2), with a correction for the solvent that we fitted to DFT, searched at random for the complexes, intermediates and saddles, with protons passing directly or by way of the other molecules. It kept only paths on which the named etchant breaks the named bond, though a water may bind the centre too, and which leave the cluster's other bonds whole. So an attack by another of the molecules, on another bond or on a capping group may be faster. Most of that search ran on a quicker network that we taught to copy the potential, which then refined the lowest. All structures are closed shells, so no path by way of radicals, or of the solid's own electrons and holes, was searched.", "structures_and_vibrations": "B3LYP-D4 in PySCF, in a C-PCM continuum of water with SMD's radii (but at least 2 Å for metals), then converged the lowest candidates, followed each saddle downhill to both its ends by relaxations in short steps, and gave the vibrations, by differences of its forces. Its basis is def2-SVP on H to F, and def2-TZVP on heavier atoms without the main groups' f functions, with diffuse functions on N, chalcogens and halogens. Every structure, vibration and energy here is from DFT or beyond. ", "energies": "Final energies are single points by PySCF, in the def2-TZVPD basis with density fitting, in SMD's continuum of water at 25 °C, with SMD18's radii for Br and I and at least 2 Å for each metal. Elements past Kr have def2's scalar-relativistic core potentials, and there is no other relativity, no spin–orbit coupling and no counterpoise correction. The second continuum is C-PCM, with 1.2 times the van der Waals radii (1.32 Å for H, and at least 2.4 Å for metals) and no surface tensions. The values in a vacuum are on the same structures. There most ions with two or more negative charges don't bind their last electrons, which only the basis holds in. CCSD(T) is a composite estimate of its basis limit in a vacuum, with ωB97M-V's solvation energy added: Hartree–Fock in quadruple zeta, MP2's correlation extrapolated from triple and quadruple zeta (both by PySCF), and Psi4's DLPNO-CCSD(T) less its local MP2 in triple zeta, with its normal cut-offs, but for a tight one on pairs and looser ones on triples. The bases are jun-cc-pV(n+d)Z for H, B to F and Al to Cl, cc-pwCVnZ for the d block, and aug-cc-pwCVnZ less its highest diffuse shell for the heavier p block, with core potentials from Cu on. The d block's outer cores and the heavier p block's d shells are correlated, and other cores are frozen. On 14 small reactions of ours, the local approximation was 0.014 eV (0.6% of their mean size) from canonical CCSD(T) on average, and at most 0.04 eV (3%), and bound every complex a little too weakly.", "charges_and_bond_orders": "Charges, Wiberg's bond orders (both in intrinsic atomic orbitals) and frontier levels are ωB97M-V's in SMD. Atoms are numbered by their lines in that point's own structure, and angles are in degrees.", "free_energies": "A free energy adds to each method's energy the zero-point and thermal terms of a rigid rotor and harmonic oscillator, with Grimme's free-rotor entropy for soft modes, at 1 mol/L. Each state is the lowest arrangement that was found for it, with no symmetry number or entropy of conformers, so values are for one bond. Changes of conformer and of hydrogen bonds, the moves of protons away from an intermediate's centre or within the reactants' and products' complexes, and a metal's uptake of water are all taken to be fast.", "barriers_and_rates": "The barrier is the largest rise in free energy along the path, from the separate reactants, their complex, or any intermediate that is reached before that rise's top. B3LYP-D4, with estimated thermal terms, judges which minima off the path are so reached. But where such a minimum seemed deep enough to raise the barrier, and its way in lay within about 30 kJ/mol of that top, ωB97M-V at 25 °C settles it for all methods. Every method's barrier is along the path that is lowest by ωB97M-V, which needn't be its own lowest. Rates are Eyring's, with no tunnelling or recrossing. The continuum is that of pure water at 25 °C at every temperature, which is a rough stand-in for a hot or concentrated bath, and its own entropy is counted in the energy. Bringing molecules together costs a gas's entropy here, so a barrier from the separate reactants probably grows too fast with temperature, by roughly 15 kJ/mol in 100 K, and these rates give no reliable activation energy."}, "known_errors": "These calculations missed their check against measurements, in every method. On 31 measured rates of molecules in water, ωB97M-V's barriers are 13 kJ/mol (17%) off on average, which is over a hundredfold in rate. It orders 49 of 53 clearly different pairs of molecules' rates rightly, but its differences are about as far off as the measured ones are large. Against 19 etch rates of Si, Ge and their compounds, each taken as one site's barrier, it's 27 kJ/mol (30%) off, and orders only 16 of 21 clear pairs rightly, so it doesn't predict selectivities. Its 22 activation energies are 30 kJ/mol (51%) too low on average. No molecule tested an oxidation, fluoride's attack on Si, or any bond of Si or Ge but Si–O, and nothing tested HfO₂, ZrO₂, a low-k film or any III–V compound but AlN. For Si–Si and Si–H bonds, ωB97M-V's barriers are 4 kJ/mol (5%) off on average against five etch rates of silicon, in baths with no oxidant. Water's own path also runs in such a bath, so a barrier above water's doesn't mean that this etchant slows the step. In our own tests, three new searches in place of the one, with an earlier and less thorough way of following them up, moved 102 barriers by 4 kJ/mol (6%) on average, 13 of them by over 10, and by at most 26. Converging and vibrating the structures again in a triple-zeta basis on every atom moved 21 smaller cases' barriers by 1.2 kJ/mol (1.4%) on average, and by at most 4. The forces leave out the grid's response. Adding it, on a finer grid, moved 34 structures' free energies by 0.3 kJ/mol on average (0.4% of a typical barrier), and by at most 3.", "separate_reactants": {"about": "The zero of every level is the cluster alone at 1 mol/L, and the etchant together with its waters at 1 mol/L, each in the continuum.", "cluster": {"centre": "Si2", "centre's_charge": 0.92, "centre's_neighbours": [{"atoms": "Si2–Si5", "group": "SiH₃, which leaves", "length_ang": 2.357, "bond_order": 0.94, "charge": 0.33}, {"atoms": "Si2–C1", "group": "CH₃", "length_ang": 1.865, "bond_order": 0.89, "charge": -0.88, "angle_from_the_leaving_atom": 111}, {"atoms": "Si2–O3", "group": "OH", "length_ang": 1.68, "bond_order": 0.73, "charge": -0.91, "hydrogen_bonds_accepted": 0, "angle_from_the_leaving_atom": 110}, {"atoms": "Si2–Si4", "group": "SiH₃", "length_ang": 2.357, "bond_order": 0.94, "charge": 0.33, "angle_from_the_leaving_atom": 109}], "highest_filled_eV": -9.05, "lowest_empty_eV": 0.894}, "etchant_with_its_waters": {"molecules": "OH⁻ + 3 H₂O", "highest_filled_eV": -9.85}}, "mechanism": "associative: the centre takes a new group, and the bond breaks afterwards", "lowest_path_found": [{"point": "the reactants' complex", "molecules": "Si₃CH₉O⁻ + 4 H₂O", "free_energy_at_25_C_kJ_per_mol": {"ωB97M-V": -8.5, "PBE0-D3(BJ)": -10.5, "r²SCAN-D4": -12.8, "LC-ωPBE-D3(BJ)": -5.5, "CCSD(T)": -11.1, "ωB97M-V in C-PCM": -10.9}, "energy_without_thermal_terms_by_ωB97M-V_kJ_per_mol": -72.3, "centre": "Si2", "centre's_charge": 0.93, "centre's_neighbours": [{"atoms": "Si2–Si5", "group": "SiH₃, which leaves", "length_ang": 2.365, "bond_order": 0.92, "charge": 0.29}, {"atoms": "Si2–C1", "group": "CH₃", "length_ang": 1.879, "bond_order": 0.84, "charge": -0.89, "angle_from_the_leaving_atom": 108}, {"atoms": "Si2–O3", "group": "O", "length_ang": 1.625, "bond_order": 0.89, "charge": -1.01, "hydrogen_bonds_accepted": 3, "angle_from_the_leaving_atom": 110}, {"atoms": "Si2–Si4", "group": "SiH₃", "length_ang": 2.364, "bond_order": 0.92, "charge": 0.29, "angle_from_the_leaving_atom": 106}]}, {"point": "saddle 1", "what": "Between the two ends of its descents, Si2–O6 forms and H26 moves from O6 to O9.", "unstable_mode_per_cm": "810i", "that_mode_mostly_changes": ["O9–H26", "O6–H26"], "free_energy_at_25_C_kJ_per_mol": {"ωB97M-V": 42.5, "PBE0-D3(BJ)": 46.7, "r²SCAN-D4": 39.1, "LC-ωPBE-D3(BJ)": 48.1, "CCSD(T)": 50.0, "ωB97M-V in C-PCM": 41.9}, "energy_without_thermal_terms_by_ωB97M-V_kJ_per_mol": -15.8, "centre": "Si2", "centre's_charge": 0.91, "centre's_neighbours": [{"atoms": "Si2–Si5", "group": "SiH₃, which leaves", "length_ang": 2.352, "bond_order": 0.94, "charge": 0.34}, {"atoms": "Si2–C1", "group": "CH₃", "length_ang": 1.869, "bond_order": 0.89, "charge": -0.86, "angle_from_the_leaving_atom": 114}, {"atoms": "Si2–O3", "group": "OH", "length_ang": 1.7, "bond_order": 0.69, "charge": -0.92, "hydrogen_bonds_accepted": 0, "angle_from_the_leaving_atom": 108}, {"atoms": "Si2–Si4", "group": "SiH₃", "length_ang": 2.353, "bond_order": 0.94, "charge": 0.34, "angle_from_the_leaving_atom": 111}, {"atoms": "Si2–O6", "group": "OH₂", "length_ang": 2.899, "bond_order": 0.06, "charge": -0.83, "hydrogen_bonds_accepted": 1, "angle_from_the_leaving_atom": 71}], "other_changing_bonds": [{"atoms": "O6–H26", "length_ang": 1.182, "bond_order": 0.47}, {"atoms": "O9–H26", "length_ang": 1.253, "bond_order": 0.41}]}, {"point": "intermediate 1", "what": "an adduct", "molecules": "Si₃CH₁₁O₂⁻ + 3 H₂O", "free_energy_at_25_C_kJ_per_mol": {"ωB97M-V": 29.9, "PBE0-D3(BJ)": 39.7, "r²SCAN-D4": 35.3, "LC-ωPBE-D3(BJ)": 40.1, "CCSD(T)": 36.8, "ωB97M-V in C-PCM": 27.6}, "energy_without_thermal_terms_by_ωB97M-V_kJ_per_mol": -42.7, "centre": "Si2", "centre's_charge": 0.94, "centre's_neighbours": [{"atoms": "Si2–Si5", "group": "SiH₃, which leaves", "length_ang": 2.36, "bond_order": 0.93, "charge": 0.3}, {"atoms": "Si2–C1", "group": "CH₃", "length_ang": 1.89, "bond_order": 0.85, "charge": -0.85, "angle_from_the_leaving_atom": 120}, {"atoms": "Si2–O3", "group": "OH", "length_ang": 1.803, "bond_order": 0.53, "charge": -0.98, "hydrogen_bonds_accepted": 0, "angle_from_the_leaving_atom": 96}, {"atoms": "Si2–Si4", "group": "SiH₃", "length_ang": 2.359, "bond_order": 0.93, "charge": 0.3, "angle_from_the_leaving_atom": 119}, {"atoms": "Si2–O6", "group": "OH", "length_ang": 2.01, "bond_order": 0.36, "charge": -0.86, "hydrogen_bonds_accepted": 2, "angle_from_the_leaving_atom": 85}]}, {"point": "saddle 2", "what": "Between the two ends of its descents, Si2–Si5 breaks.", "unstable_mode_per_cm": "115i", "that_mode_mostly_changes": ["Si2–Si5"], "free_energy_at_25_C_kJ_per_mol": {"ωB97M-V": 44.3, "PBE0-D3(BJ)": 54.7, "r²SCAN-D4": 51.9, "LC-ωPBE-D3(BJ)": 65.1, "CCSD(T)": 48.3, "ωB97M-V in C-PCM": 39.7}, "energy_without_thermal_terms_by_ωB97M-V_kJ_per_mol": -16.4, "centre": "Si2", "centre's_charge": 1.23, "centre's_neighbours": [{"atoms": "Si2–Si5", "group": "SiH₃, which leaves", "length_ang": 2.692, "bond_order": 0.53, "charge": 0.02}, {"atoms": "Si2–C1", "group": "CH₃", "length_ang": 1.928, "bond_order": 0.71, "charge": -0.92, "angle_from_the_leaving_atom": 177}, {"atoms": "Si2–O3", "group": "OH", "length_ang": 1.721, "bond_order": 0.64, "charge": -0.88, "hydrogen_bonds_accepted": 1, "angle_from_the_leaving_atom": 83}, {"atoms": "Si2–Si4", "group": "SiH₃", "length_ang": 2.363, "bond_order": 0.87, "charge": 0.24, "angle_from_the_leaving_atom": 84}, {"atoms": "Si2–O6", "group": "OH", "length_ang": 1.709, "bond_order": 0.67, "charge": -0.92, "hydrogen_bonds_accepted": 0, "angle_from_the_leaving_atom": 81}], "other_imaginary_modes_counted_as_real_per_cm": ["6i"]}, {"point": "intermediate 2", "what": "an intermediate with the bond broken and a new group on the centre", "molecules": "Si₂CH₈O₂ + SiH₃⁻ + 3 H₂O", "free_energy_at_25_C_kJ_per_mol": {"ωB97M-V": -11.7, "PBE0-D3(BJ)": -1.9, "r²SCAN-D4": -6.9, "LC-ωPBE-D3(BJ)": 11.5, "CCSD(T)": -3.0, "ωB97M-V in C-PCM": -21.3}, "energy_without_thermal_terms_by_ωB97M-V_kJ_per_mol": -79.4, "centre": "Si2", "centre's_charge": 1.4, "centre's_neighbours": [{"atoms": "Si2–Si5", "group": "SiH₃, which leaves", "length_ang": 4.091, "bond_order": 0, "charge": -0.27}, {"atoms": "Si2–C1", "group": "CH₃", "length_ang": 1.854, "bond_order": 0.85, "charge": -0.91, "angle_from_the_leaving_atom": 152}, {"atoms": "Si2–O3", "group": "OH", "length_ang": 1.665, "bond_order": 0.74, "charge": -0.9, "hydrogen_bonds_accepted": 1, "angle_from_the_leaving_atom": 50}, {"atoms": "Si2–Si4", "group": "SiH₃", "length_ang": 2.358, "bond_order": 0.9, "charge": 0.27, "angle_from_the_leaving_atom": 68}, {"atoms": "Si2–O6", "group": "OH", "length_ang": 1.657, "bond_order": 0.76, "charge": -0.94, "hydrogen_bonds_accepted": 0, "angle_from_the_leaving_atom": 98}]}, {"point": "saddle 3", "what": "Between the two ends of its descents, H13 moves from O3 to Si5.", "unstable_mode_per_cm": "1105i", "that_mode_mostly_changes": ["O3–H13", "Si5–H13"], "free_energy_at_25_C_kJ_per_mol": {"ωB97M-V": -3.9, "PBE0-D3(BJ)": 1.4, "r²SCAN-D4": -11.0, "LC-ωPBE-D3(BJ)": 14.3, "CCSD(T)": 4.5, "ωB97M-V in C-PCM": -11.4}, "energy_without_thermal_terms_by_ωB97M-V_kJ_per_mol": -61.0, "centre": "Si2", "centre's_charge": 1.41, "centre's_neighbours": [{"atoms": "Si2–Si5", "group": "SiH₃, which leaves", "length_ang": 4.004, "bond_order": 0, "charge": -0.01}, {"atoms": "Si2–C1", "group": "CH₃", "length_ang": 1.861, "bond_order": 0.83, "charge": -0.91, "angle_from_the_leaving_atom": 150}, {"atoms": "Si2–O3", "group": "OH", "length_ang": 1.635, "bond_order": 0.83, "charge": -0.98, "hydrogen_bonds_accepted": 1, "angle_from_the_leaving_atom": 45}, {"atoms": "Si2–Si4", "group": "SiH₃", "length_ang": 2.366, "bond_order": 0.88, "charge": 0.24, "angle_from_the_leaving_atom": 71}, {"atoms": "Si2–O6", "group": "OH", "length_ang": 1.668, "bond_order": 0.73, "charge": -0.95, "hydrogen_bonds_accepted": 0, "angle_from_the_leaving_atom": 101}], "other_changing_bonds": [{"atoms": "O3–H13", "length_ang": 1.236, "bond_order": 0.39}, {"atoms": "Si5–H13", "length_ang": 1.849, "bond_order": 0.54}]}, {"point": "the products' complex", "molecules": "Si₂CH₇O₂⁻ + SiH₄ + 3 H₂O", "free_energy_at_25_C_kJ_per_mol": {"ωB97M-V": -104.8, "PBE0-D3(BJ)": -81.2, "r²SCAN-D4": -98.9, "LC-ωPBE-D3(BJ)": -87.0, "CCSD(T)": -99.4, "ωB97M-V in C-PCM": -106.6}, "energy_without_thermal_terms_by_ωB97M-V_kJ_per_mol": -163.1, "centre": "Si2", "centre's_charge": 1.41, "centre's_neighbours": [{"atoms": "Si2–Si5", "group": "SiH₄, which leaves", "length_ang": 4.206, "bond_order": 0, "charge": 0.57}, {"atoms": "Si2–C1", "group": "CH₃", "length_ang": 1.869, "bond_order": 0.8, "charge": -0.92}, {"atoms": "Si2–O3", "group": "OH", "length_ang": 1.677, "bond_order": 0.7, "charge": -0.94, "hydrogen_bonds_accepted": 0}, {"atoms": "Si2–Si4", "group": "SiH₃", "length_ang": 2.371, "bond_order": 0.86, "charge": 0.23}, {"atoms": "Si2–O7", "group": "O", "length_ang": 1.607, "bond_order": 0.94, "charge": -1.07, "hydrogen_bonds_accepted": 2}]}], "barrier": {"at_25_C_kJ_per_mol": {"ωB97M-V": 52.8, "PBE0-D3(BJ)": 65.2, "r²SCAN-D4": 64.7, "LC-ωPBE-D3(BJ)": 70.6, "CCSD(T)": 61.1, "ωB97M-V in C-PCM": 52.8}, "range_over_the_methods_kJ_per_mol": 17.8, "that_range_as_percent_of_ωB97M-V's_barrier": 34, "by_ωB97M-V_it_runs": "from the reactants' complex to saddle 2", "its_parts_by_ωB97M-V_kJ_per_mol": {"energy_in_a_vacuum": 54.5, "the_continuum": 1.4, "zero_point_energy": -3.3, "thermal_enthalpy": -1.4, "minus_T_times_entropy": 1.5}, "the_same_rise_by_the_structures'_B3LYP-D4_kJ_per_mol": 87.9}, "rates": [{"celsius": 25, "barrier_by_ωB97M-V_kJ_per_mol": 52.8, "log10_of_the_rate_per_second_with_1_mol_per_L_of_etchant": {"ωB97M-V": 3.5, "PBE0-D3(BJ)": 1.4, "r²SCAN-D4": 1.5, "LC-ωPBE-D3(BJ)": 0.4, "CCSD(T)": 2.1, "ωB97M-V in C-PCM": 3.5}, "log10_of_the_dilute_rate_constant_from_the_separate_reactants_by_ωB97M-V_L_per_mol_s": 5.0}, {"celsius": 80, "barrier_by_ωB97M-V_kJ_per_mol": 53.7, "log10_of_the_rate_per_second_with_1_mol_per_L_of_etchant": {"ωB97M-V": 4.9, "PBE0-D3(BJ)": 3.2, "r²SCAN-D4": 3.3, "LC-ωPBE-D3(BJ)": 1.8, "CCSD(T)": 3.7, "ωB97M-V in C-PCM": 4.9}}], "another_path": {"mechanism": "direct: no adduct of the new group was found to lie on the path", "points": ["the reactants' complex", {"point": "saddle 4", "what": "Between the two ends of its descents, Si2–O8 forms, Si2–Si5 breaks and H23 moves from O8 to O7.", "unstable_mode_per_cm": "326i", "that_mode_mostly_changes": ["O7–H23", "O8–H23"], "free_energy_at_25_C_kJ_per_mol": {"ωB97M-V": 57.5, "PBE0-D3(BJ)": 60.0, "r²SCAN-D4": 54.6, "LC-ωPBE-D3(BJ)": 63.9, "CCSD(T)": 65.4, "ωB97M-V in C-PCM": 56.5}, "energy_without_thermal_terms_by_ωB97M-V_kJ_per_mol": 1.9, "centre": "Si2", "centre's_charge": 1.01, "centre's_neighbours": [{"atoms": "Si2–Si5", "group": "SiH₃, which leaves", "length_ang": 2.437, "bond_order": 0.82, "charge": 0.18}, {"atoms": "Si2–C1", "group": "CH₃", "length_ang": 1.881, "bond_order": 0.85, "charge": -0.88, "angle_from_the_leaving_atom": 96}, {"atoms": "Si2–O3", "group": "OH", "length_ang": 1.699, "bond_order": 0.71, "charge": -0.9, "hydrogen_bonds_accepted": 0, "angle_from_the_leaving_atom": 98}, {"atoms": "Si2–Si4", "group": "SiH₃", "length_ang": 2.357, "bond_order": 0.92, "charge": 0.31, "angle_from_the_leaving_atom": 95}, {"atoms": "Si2–O8", "group": "OH₂", "length_ang": 2.149, "bond_order": 0.24, "charge": -0.81, "hydrogen_bonds_accepted": 0, "angle_from_the_leaving_atom": 177}], "other_changing_bonds": [{"atoms": "O7–H23", "length_ang": 1.32, "bond_order": 0.34}, {"atoms": "O8–H23", "length_ang": 1.124, "bond_order": 0.52}]}, "intermediate 2", "saddle 3", "the products' complex"], "barrier_at_25_C_kJ_per_mol": {"ωB97M-V": 66.0, "PBE0-D3(BJ)": 70.5, "r²SCAN-D4": 67.4, "LC-ωPBE-D3(BJ)": 69.4, "CCSD(T)": 76.5, "ωB97M-V in C-PCM": 67.4}}, "net_reaction": {"about": "That bond's reaction with the neutral reagent, between separate molecules in the continuum with no explicit water, each at 1 mol/L but for water, which is pure. Against eight measured equilibria, ωB97M-V's net reactions are 28 kJ/mol (109%) too favourable for the four in which HF replaces a borate's OH, and 6 (47%) off on average for the rest.", "smiles": "C[Si](O)([SiH3])[SiH3] + O >> C[Si](O)(O)[SiH3] + [SiH4]", "free_energy_at_25_C_kJ_per_mol": {"ωB97M-V": -117.0, "PBE0-D3(BJ)": -94.6, "r²SCAN-D4": -109.6, "LC-ωPBE-D3(BJ)": -102.3, "CCSD(T)": -110.5, "ωB97M-V in C-PCM": -121.1}, "energy_without_thermal_terms_by_ωB97M-V_kJ_per_mol": -101.9}, "starts_in_the_search": 9822, "doubts": ["Some of these results are doubtful; see the notes after them."], "series": ["Si(SiH₃)(OH)R–SiH₃, in which what changes is the group R on the centre", "Si(SiH₃)(CH₃)(OH)–SiH₃ with each etchant"], "structures_ang": {"the separate cluster": ["C -0.356 -0.721 1.821", "Si 0.372 -0.160 0.198", "O 2.010 -0.525 0.285", "Si 0.073 2.158 -0.106", "Si -0.616 -1.307 -1.609", "H -0.205 -1.803 1.962", "H -1.439 -0.517 1.843", "H 0.114 -0.187 2.663", "H 2.569 -0.293 -0.472", "H -1.375 2.488 -0.214", "H 0.743 2.626 -1.351", "H 0.638 2.932 1.035", "H -0.496 -2.783 -1.445", "H 0.031 -0.937 -2.898", "H -2.063 -0.971 -1.712"], "the reactants' complex": ["C -0.843 -2.473 0.723", "Si 0.139 -0.908 0.380", "O -0.790 0.419 0.255", "Si 1.727 -0.620 2.108", "Si 1.379 -1.221 -1.610", "O -0.077 2.544 -2.771", "O 0.543 2.685 -0.031", "O -2.099 0.753 -2.002", "O -2.203 1.084 2.390", "H -1.568 -2.662 -0.087", "H -0.175 -3.347 0.799", "H -1.401 -2.382 1.670", "H 0.255 2.679 -1.855", "H 2.654 -1.782 2.245", "H 1.081 -0.426 3.441", "H 2.579 0.582 1.870", "H 0.496 -1.401 -2.801", "H 2.263 -2.422 -1.546", "H 2.261 -0.055 -1.903", "H -0.812 1.904 -2.637", "H 1.460 2.503 0.223", "H 0.056 1.816 0.115", "H -2.086 -0.100 -2.461", "H -1.626 0.585 -1.126", "H -1.553 1.414 3.027", "H -1.660 0.829 1.584"], "saddle 1": ["C -0.976 1.498 0.827", "Si -1.215 0.919 -0.935", "O -2.473 1.933 -1.463", "Si 0.632 1.286 -2.346", "Si -1.971 -1.301 -1.112", "O 0.914 -0.871 -0.118", "O 1.712 -0.326 3.388", "O 0.203 -2.301 1.998", "O 2.639 0.441 0.987", "H -0.669 2.557 0.837", "H -0.216 0.906 1.350", "H -1.929 1.413 1.375", "H -2.768 1.825 -2.379", "H 0.276 2.266 -3.418", "H 1.071 0.047 -3.043", "H 1.806 1.855 -1.632", "H -2.121 -1.961 0.214", "H -1.092 -2.155 -1.954", "H -3.324 -1.335 -1.748", "H 1.306 -1.402 -0.825", "H 2.117 0.001 2.533", "H 1.120 -1.042 3.077", "H 0.434 -1.799 1.155", "H -0.762 -2.257 2.056", "H 3.502 0.046 0.801", "H 1.786 -0.243 0.375"], "intermediate 1": ["C -0.805 1.249 0.959", "Si -0.853 0.562 -0.801", "O -2.151 1.702 -1.318", "Si 0.749 1.289 -2.373", "Si -2.079 -1.404 -1.251", "O 0.588 -0.699 -0.192", "O 1.834 -0.499 3.402", "O 0.073 -2.158 1.966", "O 2.759 0.373 0.894", "H 0.207 1.605 1.208", "H -1.053 0.459 1.687", "H -1.512 2.080 1.092", "H -2.420 1.588 -2.241", "H 1.814 2.103 -1.708", "H 0.218 2.145 -3.478", "H 1.468 0.160 -3.038", "H -2.557 -2.032 0.020", "H -1.269 -2.456 -1.936", "H -3.301 -1.214 -2.092", "H 0.876 -1.302 -0.893", "H 2.235 -0.101 2.597", "H 1.163 -1.111 3.023", "H 0.226 -1.622 1.130", "H -0.867 -2.044 2.166", "H 2.714 1.327 0.731", "H 1.942 -0.004 0.445"], "saddle 2": ["C 2.027 2.134 1.134", "Si 1.056 0.468 1.148", "O 0.616 0.510 -0.514", "Si -0.627 1.026 2.712", "Si -0.180 -1.923 1.098", "O 2.364 -0.513 1.648", "O -1.803 1.486 -4.034", "O -1.715 -0.103 -1.811", "O -1.293 -2.839 -2.356", "H 1.363 2.970 0.851", "H 2.420 2.361 2.141", "H 2.883 2.137 0.434", "H 0.940 1.310 -0.962", "H -0.693 -0.002 3.796", "H -1.963 0.987 2.042", "H -0.575 2.351 3.419", "H -1.685 -2.039 0.954", "H 0.264 -2.836 -0.039", "H 0.059 -2.839 2.282", "H 3.173 0.002 1.801", "H -1.743 0.897 -3.239", "H -0.950 1.383 -4.480", "H -0.893 0.106 -1.302", "H -1.612 -1.048 -2.059", "H -0.681 -2.965 -3.099", "H -0.751 -3.018 -1.564"], "intermediate 2": ["C -2.510 -1.507 1.509", "Si -1.275 -0.303 0.828", "O 0.231 -1.009 0.905", "Si -1.227 1.741 2.003", "Si 2.449 1.388 0.752", "O -1.704 -0.008 -0.745", "O 0.165 1.344 -2.160", "O 1.546 -0.837 -3.066", "O 0.949 -2.691 -1.139", "H -2.465 -2.459 0.954", "H -3.533 -1.106 1.427", "H -2.306 -1.716 2.571", "H 1.000 -0.335 0.901", "H -0.534 1.627 3.317", "H -0.562 2.820 1.224", "H -2.620 2.201 2.282", "H 3.918 1.243 0.362", "H 2.072 2.369 -0.365", "H 2.639 2.439 1.840", "H -1.061 0.529 -1.281", "H 0.769 1.742 -1.505", "H 0.678 0.582 -2.530", "H 1.322 -1.549 -2.413", "H 1.234 -1.169 -3.921", "H 0.165 -3.212 -1.371", "H 0.663 -2.126 -0.378"], "saddle 3": ["C -2.516 -1.499 1.571", "Si -1.268 -0.340 0.820", "O 0.243 -0.964 0.874", "Si -1.270 1.753 1.923", "Si 2.422 1.212 0.716", "O -1.775 -0.081 -0.747", "O 0.045 1.369 -2.188", "O 1.565 -0.729 -3.058", "O 1.110 -2.549 -1.085", "H -2.511 -2.467 1.042", "H -3.533 -1.078 1.512", "H -2.283 -1.687 2.632", "H 1.141 -0.115 0.842", "H -0.641 1.696 3.275", "H -0.544 2.803 1.152", "H -2.660 2.262 2.123", "H 3.836 0.829 0.338", "H 2.126 2.254 -0.349", "H 2.672 2.109 1.909", "H -1.163 0.472 -1.296", "H 0.620 1.811 -1.540", "H 0.606 0.634 -2.545", "H 1.389 -1.434 -2.380", "H 1.246 -1.097 -3.896", "H 0.402 -3.170 -1.311", "H 0.742 -1.994 -0.337"], "the products' complex": ["C -0.237 0.720 2.572", "Si -0.685 -0.050 0.929", "O -0.793 1.254 -0.121", "Si -2.853 -1.006 1.014", "Si 2.385 1.869 -1.213", "O 2.786 -1.249 1.387", "O 0.346 -1.182 0.439", "O -1.147 0.374 -2.731", "O 0.152 -1.906 -2.035", "H -0.981 1.475 2.875", "H -0.184 -0.046 3.363", "H 0.747 1.214 2.507", "H -0.946 1.017 -1.066", "H -3.929 -0.063 1.447", "H -3.272 -1.515 -0.328", "H -2.938 -2.176 1.940", "H 2.444 1.699 0.258", "H 1.446 2.961 -1.563", "H 3.740 2.231 -1.706", "H 3.074 -0.327 1.448", "H 1.964 0.607 -1.861", "H 1.844 -1.196 1.024", "H -0.716 -0.508 -2.572", "H -2.080 0.171 -2.896", "H -0.396 -2.704 -2.064", "H 0.229 -1.665 -1.045"], "saddle 4": ["C 0.332 0.236 2.003", "Si -0.887 -0.615 0.850", "O -1.270 -2.256 1.072", "Si -1.234 0.320 -1.286", "Si -2.902 0.333 1.840", "O 1.911 -0.328 -3.692", "O 2.511 -0.107 -1.116", "O 0.830 -1.534 -0.060", "O 2.378 2.367 -0.172", "H 0.060 1.301 2.100", "H 0.252 -0.212 3.008", "H 1.379 0.169 1.675", "H -2.135 -2.410 1.477", "H -2.607 0.882 -1.452", "H -1.052 -0.677 -2.382", "H -0.289 1.439 -1.560", "H -2.949 1.815 1.621", "H -3.070 0.166 3.323", "H -4.191 -0.173 1.261", "H 0.984 -0.609 -3.697", "H 2.146 -0.249 -2.716", "H 3.381 -0.490 -0.933", "H 1.610 -0.884 -0.543", "H 0.594 -2.220 -0.701", "H 2.431 1.422 -0.516", "H 1.789 2.313 0.594"]}, "notes_on_the_results": {"doubts": ["The structures' own method gives a barrier 35 kJ/mol higher, so ωB97M-V's own saddle may lie elsewhere."]}, "run_times": ["search by a learned potential (OrbMol-v2) plus a model of solvation (26 atoms): 618 s on 32 vCPUs (AMD EPYC).", "convergence of saddles, with the descents to their ends, by B3LYP-D4 in C-PCM water, in PySCF, 4 runs (26 atoms): 387 to 788 s each on 8 vCPUs (AMD EPYC, Intel Xeon).", "relaxation of the lowest candidates by B3LYP-D4 in C-PCM water, in PySCF, 4 runs (26 atoms): 379 to 457 s each on 8 vCPUs (AMD EPYC, Intel Xeon).", "vibrations by B3LYP-D4 in C-PCM water, in PySCF, 9 runs (15 to 26 atoms): 103 to 718 s each on 16 vCPUs (AMD EPYC).", "search by a learned potential (OrbMol-v2) plus a model of solvation, 3 runs (11 to 15 atoms): 21 to 298 s each on 16 vCPUs (AMD EPYC).", "relaxation of the lowest candidates by B3LYP-D4 in C-PCM water, in PySCF, 5 runs (3 to 15 atoms): 15 to 137 s each on 4 vCPUs (AMD EPYC).", "vibrations by B3LYP-D4 in C-PCM water, in PySCF, 4 runs (3 to 13 atoms): 7 to 262 s each on 4 vCPUs (AMD EPYC).", "search by a learned potential (OrbMol-v2) plus a model of solvation, 2 runs (3 to 5 atoms): 10 to 16 s each on 4 vCPUs (AMD EPYC).", "def2-TZVPD single points in PySCF, in four functionals in SMD water, and in ωB97M-V also in C-PCM and a vacuum, 13 runs (3 to 26 atoms): 18 to 824 s each on 4 vCPUs (AMD EPYC)."]}